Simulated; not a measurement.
{"formula": "RbNaSc2Cl8", "space_group": "R-3", "property": "effective masses", "method": {"name": "r²SCAN+rVV10 without spin–orbit coupling or phonons, as the bare bands' conductivity masses, averaged over each edge's carriers at 300 K", "program": "The DFT code and BoltzTraP2 26.3.1"}, "notes": ["A carrier's mass is the harmonic mean over directions.", "The distance to the next band is the least at one k-point, among the states within 0.1 eV of the edge.", "Coordinates of k are in the reciprocal axes of the conventional cell.", "The remaining notes are on the crystal's structure and ground state.", "The gap of a halide in r²SCAN+rVV10 is typically 25 to 35% too narrow, by our tests."], "caution": "Some of these results are doubtful; see the notes after them.", "values": {"electron_mass_mₑ": 20, "electron_masses_by_direction_mₑ": {"in the ab plane": 17, "along c": 30}, "electron_density_of_states_mass_mₑ": 21, "effective_density_of_conduction_states_at_300_K_per_cm3": 2.4e+21, "conduction_bottom_at": "near k = (0.24, 0.38, 0.26)", "distance_to_the_next_conduction_band_eV": 0.0, "hole_mass_mₑ": 6.7, "hole_masses_by_direction_mₑ": {"in the ab plane": 13, "along c": 3.4}, "hole_density_of_states_mass_mₑ": 15, "effective_density_of_valence_states_at_300_K_per_cm3": 1.5e+21, "valence_top_at": "zone-boundary point k = (0, 0.5, 1)", "distance_to_the_next_valence_band_eV": 0.0}, "structure": {"cell": {"a": 6.623, "c": 26.893}, "sites": [["Rb", "3a", 0, 0, 0], ["Na", "3b", 0, 0, 0.5], ["Sc", "6c", 0, 0, 0.2464], ["Cl", "6c", 0, 0, 0.3328], ["Cl", "18f", 0.0205, 0.3541, 0.5585]], "relaxed_in": "r²SCAN+rVV10", "starting_structure": "a calculated one from the Alexandria database"}, "ground_state": {"method": "r²SCAN+rVV10", "program": "dft", "energy_above_hull_meV_per_atom": 118, "magnetic_order": "none"}, "notes_on_the_results": {"on_the_method": {"known_error": "We have no test on bands as narrow as its electrons' and holes', whose masses depend strongly on the functional, and whose real carriers often hop as small polarons."}}, "run_times": {"this_property": ["r²SCAN+rVV10 single point with band energies, 5 runs (12 atoms, 32 k-points): from 7 s (bands at 35 k-points) to 28 s (bands at 320 k-points) on 16 vCPUs (Intel Xeon), summing to 81 s.", "r²SCAN+rVV10 single point with band energies (12 atoms, 32 k-points, bands at 2 k-points): 10 s on 4 vCPUs (Intel Xeon).", "BoltzTraP2, band interpolation and Boltzmann transport (12 atoms, 13 bands, 529 irreducible k-points): 7 s on 4 vCPUs (AMD EPYC).", "Together these used 23 vCPU-minutes."]}}